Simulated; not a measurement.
{"formula": "BaSr2ZrO5", "space_group": "Immm", "property": "Seebeck coefficient against doping and temperature", "of": {"carriers": "holes"}, "method": {"name": "Boltzmann equation at a constant relaxation time, on r²SCAN's bands with spin–orbit coupling", "program": "The DFT code and BoltzTraP2 26.3.1", "known_error": "In our only tests with gaps over 1 eV in r²SCAN, on three oxides and TiCoSb, whose gaps reach 2.2 eV, it fell short of all 14 measured coefficients, typically by a third."}, "notes": ["BoltzTraP2 interpolated the bands from 197 k-points that symmetry leaves distinct, and misses further points near the edges by about 1 meV.", "Each mass is that of one parabolic band with as many holes and the same conductivity or Seebeck coefficient.", "While one sign of carrier conducts, the coefficient depends on how the relaxation time changes with energy, and not on its length. The second set of values has scattering in proportion to the density of states, which in doped crystals missed measurements by more, nearly always falling short, and sometimes had the wrong sign.", "Doping only moves the Fermi level in the static crystal's bands, which is crude at 10²¹ per cm³. Phonon drag and polarons are left out, and whether the crystal can be so doped or so heated isn't calculated.", "The remaining notes are on the crystal's structure and ground state.", "The gap in r²SCAN is typically 20 to 30% too narrow, by our tests."], "caution": "Some of these results are doubtful; see the notes after them.", "values": {"net_doping_per_cm3": [1e+18, 1e+19, 1e+20, 1e+21], "seebeck_coefficient_microvolt_per_K": {"300 K": [760, 562, 364, 172], "600 K": [823, 625, 427, 229], "900 K": [853, 654, 456, 257]}, "seebeck_coefficient_with_scattering_by_density_of_states_microvolt_per_K": {"300 K": [720, 522, 328, 153], "600 K": [804, 606, 408, 214], "900 K": [838, 640, 441, 243]}, "seebeck_coefficient_by_axis_microvolt_per_K": {"a": {"300 K": [712, 513, 316, 127], "600 K": [777, 579, 381, 185], "900 K": [838, 640, 443, 251]}, "b": {"300 K": [764, 566, 368, 175], "600 K": [827, 628, 430, 232], "900 K": [853, 654, 456, 257]}, "c": {"300 K": [760, 561, 364, 173], "600 K": [814, 615, 417, 218], "900 K": [859, 661, 463, 266]}}, "conductivity_over_relaxation_time_1e18_per_ohm_m_s": {"300 K": [0.0099, 0.099, 0.99, 9.7], "600 K": [0.0092, 0.092, 0.92, 9.1], "900 K": [0.0084, 0.084, 0.84, 8.2]}, "conductivity_over_relaxation_time_by_axis_1e18_per_ohm_m_s": {"a": {"300 K": [0.0022, 0.022, 0.21, 1.7], "600 K": [0.0014, 0.014, 0.14, 1.2], "900 K": [0.0011, 0.011, 0.11, 0.99]}, "b": {"300 K": [0.026, 0.26, 2.6, 26], "600 K": [0.025, 0.25, 2.5, 25], "900 K": [0.023, 0.23, 2.3, 22]}, "c": {"300 K": [0.0016, 0.016, 0.16, 1.6], "600 K": [0.0014, 0.014, 0.14, 1.4], "900 K": [0.0013, 0.013, 0.13, 1.2]}}, "fermi_level_below_the_valence_band_top_eV": {"300 K": [-0.16, -0.1, -0.04, 0.03], "600 K": [-0.38, -0.26, -0.14, -0.01], "900 K": [-0.61, -0.43, -0.25, -0.06]}, "conductivity_mass_in_electron_masses": {"300 K": [2.9, 2.9, 2.9, 2.9], "600 K": [3.0, 3.1, 3.1, 3.1], "900 K": [3.4, 3.4, 3.4, 3.4]}, "seebeck_mass_in_electron_masses": {"300 K": [7.9, 7.9, 7.9, 7.5], "600 K": [6.4, 6.4, 6.4, 6.1], "900 K": [5.4, 5.4, 5.4, 5.2]}, "highest_power_factor_over_relaxation_time_1e10_W_per_m_K2_s": {"300 K": 29, "600 K": 48, "900 K": 54}, "doping_at_that_power_factor_per_cm3": {"300 K": 1e+21, "600 K": 1e+21, "900 K": 1e+21}, "seebeck_coefficient_at_that_power_factor_microvolt_per_K": {"300 K": 172, "600 K": 229, "900 K": 257}, "gap_of_these_bands_eV": 3.55}, "structure": {"cell": {"a": 4.08, "b": 6.102, "c": 11.984}, "sites": [["Ba", "2a", 0, 0, 0], ["Sr", "4j", 0.5, 0, 0.2838], ["Zr", "2c", 0.5, 0.5, 0], ["O", "2d", 0.5, 0, 0.5], ["O", "8l", 0, 0.2381, 0.3708]], "relaxed_in": "r²SCAN", "starting_structure": "a calculated one from the Alexandria database"}, "ground_state": {"method": "r²SCAN", "program": "dft", "energy_above_hull_meV_per_atom": 58, "magnetic_order": "none"}, "notes_on_the_results": {"notes": ["The bands have a gap of 3.55 eV, against a gap of 3.54 eV without spin–orbit coupling.", "Within 0.3 eV of their top, the valence bands have maxima at a point near k = (0.2, 0, 0.99) (2 valleys), at Γ (one valley, 0.03 eV lower) and at Γ (one valley, 0.28 eV lower). Here k is in the reciprocal axes of the conventional cell. Valleys with a barrier of under 15 meV between them count as one.", "The values without an axis are for grains of all orientations side by side. It can conduct under 5% as well along a as it does at best, so the coefficient there is of little use.", "The highest power factor is sought among the dopings of 10¹⁷ to 10²¹ per cm³ that give the coefficient the carriers' own sign, and leave the Fermi level within 0.5 eV of the gap. At 300, 600 and 900 K it is still rising at one of those limits."]}, "run_times": {"this_property": ["r²SCAN+SOC single point with band energies, 3 runs (9 atoms, 72 k-points): from 10 s (bands at 35 k-points) to 24 s (bands at 143 k-points) on 16 vCPUs (Intel Xeon), summing to 47 s.", "BoltzTraP2, band interpolation and Boltzmann transport (9 atoms, 12 bands, 197 irreducible k-points): 8 s on 4 vCPUs (AMD EPYC).", "BoltzTraP2, band interpolation and search for valleys (9 atoms, 12 bands, 197 irreducible k-points): 3 s on 4 vCPUs (AMD EPYC).", "Together these used 13 vCPU-minutes."]}}